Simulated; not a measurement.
{"material": "amorphous Si₆₁Sr₁₆Al₁₃Ca₁₀ oxide", "family": "silicate glasses and oxynitrides", "design": {"base": "Si", "second": "Al", "second_percent": 13, "third": "Sr", "third_percent": 16, "fourth": "Ca", "fourth_percent": 10, "nitrogen": 0}, "nominal_atomic_percent": {"Al": 4.86, "Ca": 3.74, "O": 62.62, "Si": 22.8, "Sr": 5.98}, "method": "One cell of this glass, which learned potentials quenched from the melt and DFT then relaxed. One cell's values scatter about the glass's. Springs kept the hot anions from pairing. So fast a quench leaves more disorder than a real glass has, and the composition may really crystallise or unmix. VASP then calculated the cells in r²SCAN+rVV10 at one k-point, without spin. A cell counts as relaxed if no force is over 0.15 eV/Å. A learned potential proposes how the ions follow a strain or a field, and directions in which it slides are pinned. That can leave one cell's modulus a fifth too high. The moduli are Voigt's averages, an upper bound. Neighbours are counted within 1.32 times the cation's usual distance to its three nearest anions, and their means are over the cations. The mean bond length averages each kind of bond's median. The formation energy is from the elements' crystals and molecules, whose runs had their own cutoff and k-meshes, with no correction. The electrons' responses are plain r²SCAN's. The spectrum is of independent electrons on a finer mesh, with the empty bands raised by HSE06's shift. Tauc's line is fitted where α is 30,000 to 200,000 per cm, and no gap is given where it ends well below the cells' lowest transitions. The index is at 633 nm, from ε∞ in a finite field, with that spectrum's dispersion.", "check_against_measurements": {"summary": "Against measurements on dense films and bulk glasses of oxides and oxynitrides, this method's mean error, and its root-mean-square error in a change, were: density 1% low and 5% (45 cases); Young's modulus 18% low and 21% (29 cases); index 1% high and 3% (34 cases); dielectric constant κ 3% low and 37% (76 cases); Tauc gap 13% low and 23% (31 cases, and 1 with no value). Over amorphous materials of all sorts, they were 1% high and 2% for 50 bond lengths, and 1% high and 13% for 53 coordination numbers. No formation energy or thermal conductivity was compared.", "properties": {"density": {"bar": "met", "least_change_taken_as_resolved": "12%"}, "Young's modulus": {"bar": "missed, with an error in a change of 21% (23% among films), against a bar of 11% and 64% for predicting no change", "least_change_taken_as_resolved": "26%"}, "refractive index": {"bar": "missed, with an error in a change of 4.1% among films, against a bar of 3.5% and 19% for predicting no change", "least_change_taken_as_resolved": "7%"}, "dielectric constant κ": {"bar": "missed, with an error in a change of 37% (45% among films), against a bar of 15% and 90% for predicting no change", "least_change_taken_as_resolved": "57%"}, "Tauc gap": {"bar": "missed, with an error in a change of 23%, against a bar of 9% and 39% for predicting no change", "least_change_taken_as_resolved": "26%"}, "mean bond length": {"bar": "missed, with an error in a change of 2.7% among films, against a bar of 2% and 22% for predicting no change", "least_change_taken_as_resolved": "4%"}, "mean coordination number": {"bar": "missed, with an error in a change of 13% (15% among films), against a bar of 10% and 69% for predicting no change", "least_change_taken_as_resolved": "17%"}}}, "atoms_in_the_cell": {"Al": 6, "Ca": 4, "O": 65, "Si": 23, "Sr": 6}, "density_g_per_cm3": 2.922, "youngs_modulus_gpa": 76.619, "mean_coordination": 4.769, "mean_bond_length_angstrom": 2.002, "formation_energy_ev_per_atom": -3.167, "static_dielectric_constant": 6.728, "refractive_index": 1.584, "tauc_gap_ev": 6.449, "bulk_modulus_gpa": 54.656, "shear_modulus_gpa": 30.252, "electronic_dielectric_constant": 2.474, "hse06_gap_between_levels_at_gamma_ev": 5.639, "failures": [], "structure_from_the_learned_potential": {"cubic_cell_side_angstrom": 11.323, "positions_angstrom": {"Al": [[3.121, 9.583, 0.172], [8.948, 7.338, 2.713], [10.711, 0.097, 11.268], [6.687, 3.019, 8.508], [5.754, 4.829, 1.23], [2.07, 5.065, 3.212]], "Ca": [[9.391, 5.945, 5.538], [4.442, 1.814, 10.48], [10.537, 4.358, 8.214], [4.71, 7.123, 7.237]], "O": [[9.178, 1.933, 4.927], [9.902, 5.953, 3.235], [3.119, 1.735, 1.064], [1.869, 11.004, 5.188], [5.047, 7.805, 3.653], [1.356, 5.113, 4.759], [10.582, 3.425, 3.312], [5.862, 10.133, 4.814], [1.907, 4.24, 7.23], [8.484, 10.546, 3.703], [5.903, 5.955, 5.375], [2.059, 10.647, 1.002], [11.07, 9.863, 10.56], [8.361, 2.781, 8.972], [4.332, 0.783, 5.938], [3.728, 9.528, 6.303], [2.927, 2.787, 9.105], [5.067, 3.247, 1.344], [1.557, 10.712, 8.76], [0.806, 5.141, 1.963], [8.419, 6.918, 1.097], [1.21, 8.681, 6.108], [9.884, 8.745, 2.427], [4.444, 10.456, 10.738], [0.183, 8.375, 8.501], [9.967, 8.115, 6.209], [5.717, 3.694, 9.802], [9.671, 11.116, 1.348], [6.203, 0.81, 0.311], [6.921, 10.486, 9.728], [2.708, 8.858, 3.894], [3.809, 5.367, 8.891], [7.306, 4.567, 0.465], [5.998, 10.41, 7.324], [2.978, 6.443, 2.698], [8.598, 5.609, 7.592], [7.613, 2.133, 2.743], [6.685, 9.572, 0.797], [1.292, 4.922, 9.681], [4.837, 3.435, 5.157], [8.333, 0.353, 7.86], [7.47, 3.955, 4.781], [2.979, 6.51, 6.328], [9.79, 4.581, 0.964], [8.024, 8.057, 8.67], [11.051, 10.782, 3.679], [6.281, 6.18, 9.02], [0.518, 1.32, 0.433], [0.351, 6.303, 6.886], [2.984, 3.649, 2.945], [8.83, 5.905, 10.097], [10.672, 1.943, 8.074], [1.587, 1.094, 2.912], [2.107, 8.627, 10.372], [6.598, 1.522, 5.048], [10.443, 3.994, 5.961], [4.515, 1.544, 3.367], [7.681, 7.331, 3.982], [3.673, 8.471, 1.398], [9.499, 0.803, 10.202], [6.045, 5.576, 2.739], [5.979, 1.398, 8.565], [6.288, 4.014, 7.176], [4.797, 5.669, 11.291], [0.398, 1.744, 5.101]], "Si": [[2.366, 9.446, 5.351], [9.755, 10.32, 2.78], [0.042, 7.936, 6.946], [6.129, 4.336, 5.64], [0.854, 0.468, 4.18], [8.584, 5.516, 0.336], [7.779, 2.39, 4.276], [10.626, 4.768, 2.388], [1.76, 0.844, 1.32], [9.317, 1.453, 8.723], [6.797, 0.031, 8.384], [2.463, 4.286, 8.8], [4.983, 10.569, 6.029], [5.009, 1.846, 4.895], [6.025, 10.608, 11.117], [0.944, 9.457, 9.499], [10.523, 2.859, 4.87], [7.963, 6.484, 8.762], [6.18, 6.684, 3.859], [5.191, 5.215, 9.784], [3.598, 7.907, 2.901], [3.904, 2.602, 2.233], [1.714, 5.564, 6.242]], "Sr": [[2.236, 6.351, 0.13], [8.719, 8.918, 10.852], [8.201, 9.691, 5.87], [8.211, 2.214, 0.53], [1.638, 1.326, 7.487], [6.44, 11.112, 2.715]]}}, "structure_relaxed_by_dft": {"cubic_cell_side_angstrom": 11.292, "positions_angstrom": {"Al": [[3.095, 9.532, 0.138], [8.969, 7.344, 2.745], [10.64, 0.132, 11.249], [6.659, 3.03, 8.472], [5.733, 4.828, 1.241], [2.093, 5.026, 3.199]], "Ca": [[9.318, 5.909, 5.531], [4.421, 1.768, 10.406], [10.524, 4.346, 8.195], [4.695, 7.104, 7.244]], "O": [[9.167, 1.92, 4.95], [9.891, 5.932, 3.248], [3.141, 1.737, 1.031], [1.884, 10.986, 5.168], [5.058, 7.812, 3.608], [1.378, 5.047, 4.742], [10.541, 3.395, 3.3], [5.831, 10.107, 4.818], [1.912, 4.221, 7.212], [8.465, 10.463, 3.718], [5.893, 5.962, 5.36], [2.086, 10.623, 0.99], [11.005, 9.88, 10.503], [8.338, 2.807, 8.911], [4.312, 0.789, 5.95], [3.703, 9.49, 6.304], [2.92, 2.77, 9.089], [5.143, 3.206, 1.347], [1.558, 10.674, 8.707], [0.816, 5.097, 1.964], [8.412, 6.943, 1.141], [1.181, 8.66, 6.059], [9.956, 8.713, 2.463], [4.427, 10.349, 10.635], [0.136, 8.365, 8.458], [9.919, 8.057, 6.16], [5.695, 3.667, 9.788], [9.624, 11.072, 1.358], [6.117, 0.751, 0.339], [6.927, 10.455, 9.717], [2.714, 8.846, 3.869], [3.792, 5.345, 8.873], [7.269, 4.628, 0.429], [5.967, 10.378, 7.328], [2.982, 6.419, 2.709], [8.563, 5.569, 7.592], [7.605, 2.096, 2.75], [6.657, 9.481, 0.791], [1.268, 4.9, 9.657], [4.825, 3.428, 5.112], [8.326, 0.353, 7.842], [7.461, 3.944, 4.778], [2.984, 6.496, 6.3], [9.754, 4.601, 0.96], [7.946, 8.066, 8.541], [11.024, 10.804, 3.681], [6.258, 6.165, 9.034], [0.524, 1.325, 0.419], [0.364, 6.279, 6.863], [3.036, 3.644, 2.894], [8.809, 6.016, 10.086], [10.66, 1.943, 8.051], [1.618, 1.114, 2.891], [2.046, 8.587, 10.339], [6.59, 1.512, 5.07], [10.418, 4.002, 5.952], [4.52, 1.503, 3.354], [7.68, 7.325, 3.99], [3.65, 8.43, 1.366], [9.434, 0.861, 10.199], [6.046, 5.553, 2.752], [5.98, 1.398, 8.552], [6.222, 4.03, 7.16], [4.74, 5.633, 11.287], [0.436, 1.77, 5.094]], "Si": [[2.357, 9.419, 5.33], [9.747, 10.286, 2.792], [0.027, 7.904, 6.905], [6.104, 4.336, 5.615], [0.88, 0.498, 4.162], [8.561, 5.56, 0.343], [7.771, 2.368, 4.284], [10.597, 4.745, 2.388], [1.775, 0.853, 1.297], [9.294, 1.471, 8.699], [6.792, 0.025, 8.37], [2.452, 4.269, 8.784], [4.953, 10.536, 6.036], [5.0, 1.828, 4.885], [5.987, 10.521, 11.085], [0.91, 9.439, 9.456], [10.505, 2.858, 4.871], [7.92, 6.493, 8.719], [6.18, 6.685, 3.849], [5.166, 5.19, 9.781], [3.596, 7.888, 2.878], [3.949, 2.571, 2.206], [1.722, 5.537, 6.217]], "Sr": [[2.181, 6.316, 0.15], [8.684, 8.879, 10.77], [8.167, 9.641, 5.896], [8.024, 2.243, 0.497], [1.652, 1.33, 7.453], [6.441, 11.027, 2.715]]}}, "run_times": ["melt and quench on the learned potential PET-MAD-S 1.6 (with VASP's single points, to correct its pressure), 6 runs (99 to 104 atoms): 5,470 to 5,700 s each on 4 vCPUs (AMD EPYC).", "r²SCAN+rVV10 relaxation in VASP, 6 runs (99 to 104 atoms): 271 to 753 s each on 16 vCPUs (AMD EPYC, Intel Xeon).", "r²SCAN response to a field in VASP, 4 runs (99 to 104 atoms): 961 to 2,027 s each on 16 vCPUs (AMD EPYC, Intel Xeon).", "r²SCAN+rVV10 force constants in VASP, 4 runs (99 to 104 atoms): 400 to 752 s each on 16 vCPUs (AMD EPYC, Intel Xeon).", "r²SCAN+rVV10 elastic constants in VASP, 6 runs (99 to 104 atoms): 720 to 1,165 s each on 16 vCPUs (AMD EPYC, Intel Xeon).", "HSE06 levels in VASP, 4 runs (99 to 104 atoms): 158 to 287 s each on 16 vCPUs (AMD EPYC, Intel Xeon).", "r²SCAN optical spectrum in VASP, 4 runs (99 to 104 atoms): 430 to 500 s each on 16 vCPUs (Intel Xeon).", "r²SCAN response to a field in VASP (again, by damped steps, as the Born charges had missed their sum rule) (102 atoms): 1,321 s on 16 vCPUs (Intel Xeon)."]}